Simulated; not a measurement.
{"formula": "AgSbS", "space_group": "Pnma", "property": "Seebeck coefficient against doping and temperature", "of": {"carriers": "electrons"}, "method": {"name": "Boltzmann equation at a constant relaxation time, on r²SCAN's bands with spin–orbit coupling and without rVV10", "program": "The DFT code and BoltzTraP2 26.3.1", "known_error": "In our tests on 18 doped crystals with gaps under 1 eV in r²SCAN, it missed 76 measured coefficients by 24 μV/K in the median, and nine in ten by under 100. Our checks add no k-points between the lines that a note describes, so a value can occasionally be off by several times what they show, above all where many bands cross near an edge, as in a supercell."}, "notes": ["Each mass is that of one parabolic band with as many electrons and the same conductivity or Seebeck coefficient. Those are of the electrons alone, and count the undoped crystal's own among them.", "The values without an axis are for grains of all orientations side by side.", "While one sign of carrier conducts, the coefficient depends on how the relaxation time changes with energy, and not on its length. The second set of values has scattering in proportion to the density of states, which in doped crystals missed measurements by more, nearly always falling short, and sometimes had the wrong sign.", "The highest power factor is sought among the dopings of 10¹⁷ to 10²¹ per cm³ that give the coefficient the carriers' own sign, and leave the Fermi level within 0.5 eV of the gap.", "Doping only moves the Fermi level in the static crystal's bands, which is crude at 10²¹ per cm³. Phonon drag and polarons are left out, and whether the crystal can be so doped or so heated isn't calculated.", "The remaining notes are on the crystal's structure and ground state.", "r²SCAN+rVV10 puts Cu's and Ag's filled d levels too high, so such a compound's gap is typically 0.6 to 1.1 eV too narrow, and can close."], "caution": "Some of these results are doubtful; see the notes after them.", "structure": {"cell": {"a": 12.358, "b": 4.201, "c": 6.147}, "sites": [["Ag", "4c", 0.1783, 0.25, 0.0322], ["Sb", "4c", 0.0155, 0.25, 0.3434], ["S", "4c", 0.3328, 0.25, 0.3035]], "relaxed_in": "r²SCAN+rVV10", "starting_structure": "a calculated one from the Alexandria database"}, "values": {"net_doping_per_cm3": [1e+18, 1e+19, 1e+20, 1e+21], "seebeck_coefficient_microvolt_per_K": {"300 K": [-508, -328, -136, -24], "600 K": [-103, -292, -199, -48], "900 K": [-72, -129, -220, -72]}, "seebeck_coefficient_with_scattering_by_density_of_states_microvolt_per_K": {"300 K": [-418, -317, -124, -13], "600 K": [90, -138, -176, -25], "900 K": [8, -34, -176, -38]}, "seebeck_coefficient_by_axis_microvolt_per_K": {"a": {"300 K": [-508, -344, -154, -46], "600 K": [110, -206, -231, -83], "900 K": [120, 50, -236, -112]}, "b": {"300 K": [-509, -330, -136, -23], "600 K": [-148, -307, -200, -45], "900 K": [-144, -187, -225, -67]}, "c": {"300 K": [-505, -322, -130, -10], "600 K": [-89, -280, -187, -28], "900 K": [-19, -79, -198, -51]}}, "conductivity_over_relaxation_time_1e18_per_ohm_m_s": {"300 K": [0.065, 0.64, 6.2, 50], "600 K": [0.49, 0.78, 5.9, 48], "900 K": [2.0, 2.1, 5.9, 46]}, "conductivity_over_relaxation_time_by_axis_1e18_per_ohm_m_s": {"a": {"300 K": [0.013, 0.12, 1.3, 22], "600 K": [0.18, 0.21, 1.5, 22], "900 K": [0.95, 0.9, 1.8, 22]}, "b": {"300 K": [0.13, 1.3, 13, 100], "600 K": [0.95, 1.6, 12, 99], "900 K": [3.6, 4.0, 12, 94]}, "c": {"300 K": [0.049, 0.47, 4.4, 25], "600 K": [0.34, 0.54, 4.0, 24], "900 K": [1.4, 1.4, 3.8, 23]}}, "undoped_seebeck_coefficient_microvolt_per_K": {"300 K": -8, "600 K": -63, "900 K": -66}, "undoped_seebeck_coefficient_with_scattering_by_density_of_states_microvolt_per_K": {"300 K": 358, "600 K": 113, "900 K": 13}, "undoped_seebeck_coefficient_by_axis_microvolt_per_K": {"a": {"300 K": 190, "600 K": 151, "900 K": 128}, "b": {"300 K": -13, "600 K": -111, "900 K": -138}, "c": {"300 K": -78, "600 K": -49, "900 K": -12}}, "undoped_conductivity_over_relaxation_time_1e18_per_ohm_m_s": {"300 K": 0.015, "600 K": 0.48, "900 K": 2.0}, "undoped_conductivity_over_relaxation_time_by_axis_1e18_per_ohm_m_s": {"a": {"300 K": 0.0044, "600 K": 0.19, "900 K": 0.95}, "b": {"300 K": 0.032, "600 K": 0.93, "900 K": 3.6}, "c": {"300 K": 0.01, "600 K": 0.33, "900 K": 1.4}}, "undoped_carriers_of_each_sign_per_cm3": {"300 K": 1.1e+17, "600 K": 4.2e+18, "900 K": 2e+19}, "fermi_level_above_the_conduction_band_bottom_eV": {"300 K": [-0.1, -0.04, 0.04, 0.31], "600 K": [-0.17, -0.12, 0.01, 0.3], "900 K": [-0.18, -0.16, -0.04, 0.29]}, "conductivity_mass_in_electron_masses": {"300 K": [0.44, 0.44, 0.45, 0.57], "600 K": [0.47, 0.47, 0.48, 0.58], "900 K": [0.49, 0.49, 0.5, 0.61]}, "seebeck_mass_in_electron_masses": {"300 K": [1.3, 1.3, 1.1, 0.79], "600 K": [1.1, 1.1, 1.0, 0.81], "900 K": [1.0, 0.99, 0.97, 0.82]}, "highest_power_factor_over_relaxation_time_1e10_W_per_m_K2_s": {"300 K": 12, "600 K": 25, "900 K": 37}, "doping_at_that_power_factor_per_cm3": {"300 K": 7e+19, "600 K": 2e+20, "900 K": 3e+20}, "seebeck_coefficient_at_that_power_factor_microvolt_per_K": {"300 K": -166, "600 K": -160, "900 K": -155}, "gap_of_these_bands_eV": 0.27}, "ground_state": {"method": "r²SCAN+rVV10", "program": "dft", "energy_above_hull_meV_per_atom": 72, "magnetic_order": "none"}, "notes_on_the_results": {"notes": ["The undoped crystal's own electrons and holes change the coefficient by 10 μV/K or more up to 10¹⁸ per cm³ at 300 K, up to 10¹⁹ at 600 K and up to 10²⁰ at 900 K, and the second set's often at heavier doping and lower temperature too. Those values hang on the gap, and on giving electrons and holes the same relaxation time. r²SCAN usually makes a gap too narrow.", "The bands have a gap of 0.27 eV, against a gap of 0.30 eV without spin–orbit coupling.", "The sums count the calculated bands' states within 1.2 eV of the band edges, with BoltzTraP2's limit on the Fermi function's argument (fd._FD_XMAX) set to 60. For the second set, our script finds the mean squared velocity at each energy in bins of 0.005 meV, on up to eight randomly shifted k-meshes.", "BoltzTraP2 interpolated the bands from 606 k-points that symmetry leaves distinct, and misses further points near the edges by about 1 meV. The crystal's lattice planes lie up to 12.4 Å apart, so each k-point near a band edge was put on a line of 12 across the zone, at right angles to those planes. As a check, the sums were repeated with lines of half as many, and with a Fourier series that is smoother from one line to the next, and on a coarser mesh of the interpolated bands, each time with other random shifts. That changes the given tables of Seebeck coefficients and conductivities by 3% or less, with a coefficient's size taken as at least 86 μV/K and at most 500.", "The undoped values hang on the gap, and the coefficient above all on the assumption that electrons and holes have the same relaxation time. At 300, 600 and 900 K the two sets disagree even in its sign, so the bands alone don't settle it."]}, "run_times": {"this_property": ["r²SCAN single point, 2 runs (12 atoms): 9 s (30 k-points) and 10 s (150 k-points) on 4 vCPUs.", "r²SCAN single point with band energies, 4 runs (12 atoms, 72 k-points): from 10 s (bands at 17 k-points) to 36 s (bands at 101 k-points) on 4 vCPUs, summing to 70 s.", "r²SCAN+SOC single point with band energies, 4 runs (12 atoms, 64 k-points): from 21 s (bands at 36 k-points) to 46 s (bands at 123 k-points) on 16 vCPUs (AMD EPYC), summing to 2.2 min.", "r²SCAN+SOC single point with band energies, 2 runs (12 atoms, 64 k-points): 59 s (bands at 178 k-points) and 81 s (bands at 179 k-points) on 16 vCPUs (Intel Xeon).", "BoltzTraP2, band interpolation and Boltzmann transport, 4 runs (12 atoms, 9 bands): from 19 s to 37 s (both of those: 606 irreducible k-points) on 4 vCPUs (AMD EPYC), summing to 1.9 min.", "Together these used 86 vCPU-minutes."]}}